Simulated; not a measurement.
{"formula": "Ba2SrSeO6", "space_group": "Fm-3m", "property": "spin–orbit splittings at the band edges", "method": {"name": "r²SCAN with spin–orbit coupling", "program": "dft", "known_error": "In our tests on 11 semiconductors with no atom heavier than tellurium, r²SCAN's split-off energies were typically 5% under the measured ones (in Carrier and Wei, arXiv:cond-mat/0403409), while its gaps are usually too narrow, and its spin splittings have had only one test against measurement (Sakano et al., arXiv:1205.3005)."}, "notes": ["The bands, and so the gap, were made self-consistent with spin–orbit coupling, with no atom moved.", "The crystal has an inversion, which with time reversal keeps every level twofold, so no band's spins are split.", "The remaining notes are on the crystal's structure and ground state.", "The gap in r²SCAN is typically 20 to 30% too narrow, by our tests."], "values": {"r²SCAN_gap_without_the_coupling_eV": 3.4, "r²SCAN_gap_with_the_coupling_eV": 3.39, "valence_top_at": "Γ", "conduction_bottom_at": "Γ", "valence_split_off_energy_eV": 0.018, "valence_spin_splitting_meV": 0, "valence_spin_splitting_coefficient_α_eV_Å": 0, "conduction_spin_splitting_meV": 0, "conduction_spin_splitting_coefficient_α_eV_Å": 0}, "structure": {"cell": {"a": 8.379}, "sites": [["Ba", "8c", 0.25, 0.25, 0.25], ["Sr", "4a", 0, 0, 0], ["Se", "4b", 0.5, 0.5, 0.5], ["O", "24e", 0.2838, 0, 0]], "relaxed_in": "r²SCAN", "starting_structure": "a calculated one from the Materials Project"}, "ground_state": {"method": "r²SCAN", "program": "dft", "energy_above_hull_meV_per_atom": 0, "magnetic_order": "none"}, "notes_on_the_results": {"notes": ["Without the coupling, the valence edge at Γ is a threefold level. With it, the edge there is fourfold, counting spins, and a twofold level lies 18 meV lower, which is the split-off energy.", "Without the coupling, the conduction edge isn't a threefold level that lies clear of the other bands, so it gets no split-off energy."]}, "run_times": {"this_property": ["r²SCAN+SOC single point with band energies (10 atoms, 4×4×4 k-mesh, with a search for the band edges over many further k-points): 7 s on 16 vCPUs (AMD EPYC)."]}}